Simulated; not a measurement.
{"formula": "C10H10CuN6O6", "space_group": "P-1", "property": "lattice thermal conductivity", "of": {"temperature_K": 600}, "method": {"name": "the phonons' Boltzmann equation with three-phonon, four-phonon and isotope scattering but none by spins, and wave-like tunnelling between branches, on forces from r²SCAN+rVV10", "program": "The DFT code, phono3py 4.13 and FourPhonon 1.3, with our own scripts for the force constants", "known_error": "In our tests near 300 K, some in PBEsol, crystals that were too anharmonic for this method or had imaginary modes came out at 0.3 to 4 times the measured value."}, "notes": ["The forces are those of the ferromagnetic state that was calculated, at 0 K. Heat that the spins carry is left out, and so is their scattering of phonons. That scattering would lower the lattice's part, above all where the spins are disordered. In our test at 300 K, MnF₂, MnO and MnTe, and NiO and Fe₂O₃ with a U, came out at 0.7 to 1.4 times their measured conductivities, but Cr₂O₃ at 3.4 times.", "An element's sites are numbered in the order in which the structure lists them.", "Wavevectors q are in the reciprocal axes of the conventional cell.", "The remaining notes are on the crystal's structure and ground state.", "Without a U, the gap in r²SCAN+rVV10 of a compound with moments on an open d shell can be several times too narrow.", "r²SCAN+rVV10 can choose the wrong magnetic order, or give one to a crystal that really has none."], "caution": "Some of these results are doubtful; see the notes after them.", "values": {"conductivity_W_per_m_K": null}, "structure": {"cell": {"a": 5.801, "b": 7.088, "c": 9.143, "alpha": 82.81, "beta": 82.81, "gamma": 68.45}, "sites": [["Cu", "1a", 0, 0, 0], ["C", "2i", 0.0056, 0.4301, 0.5678], ["C", "2i", 0.1259, 0.3032, 0.8078], ["C", "2i", 0.1132, 0.824, 0.3067], ["C", "2i", 0.1365, 0.4336, 0.6839], ["C", "2i", 0.2413, 0.9715, 0.304], ["O", "2i", 0.1574, 0.7496, 0.8936], ["O", "2i", 0.4584, 0.8267, 0.9566], ["O", "2i", 0.4597, 0.4386, 0.1657], ["N", "2i", -0.0038, 0.8256, 0.1873], ["N", "2i", 0.1169, 0.6982, 0.4273], ["N", "2i", 0.3942, 0.7094, 0.8944], ["H", "2i", 0.1039, 0.1215, 0.3256], ["H", "2i", 0.2171, 0.2998, 0.9053], ["H", "2i", 0.2391, 0.5341, 0.6796], ["H", "2i", 0.3396, 0.9876, 0.1963], ["H", "2i", 0.37, 0.9222, 0.3901]], "relaxed_in": "r²SCAN+rVV10", "starting_structure": "a measured one from the Crystallography Open Database"}, "ground_state": {"method": "r²SCAN+rVV10", "program": "dft", "energy_above_hull_meV_per_atom": 442, "magnetic_order": "ferromagnetic", "kind_of_order_is_decided_in_this_method": false}, "notes_on_the_results": {"notes": ["Those differ slightly, which adds to the error of any difference between the runs, and can by itself fail a check.", "The conductivity isn't settled, since the calculation gives its phonons a mean width of 60.0% of their frequencies, counting none as over 100%, which is too wide for the method, whose limit is 8%. That width may be the method's error, since the crystal has stiff bonds, with phonons up to 3244 cm⁻¹, and where such bonds swing, as in a molecular ion, this method can overstate four-phonon scattering. Without four-phonon scattering, whose calculated rates are unsure once they are so high, the mean width would be 7.1%. The fitted force constants give no imaginary phonon.", "The mesh of phonons is too coarse for it. Much of the heat would pass by tunnelling between modes, which this method overestimates in a crystal of weakly bound layers, chains or molecules. The solution itself came to 2.99 W/(m K), as a mean over directions. That and the figures below may be far off, and count as no values. In our tests, crystals that were too anharmonic mostly came out at 0.4 to 0.9 times their measured conductivities, but CuI at 4 times. The force constants were fitted to the forces in 142 randomly displaced supercells, with Born charges found by perturbation theory with PBEsol+U, on the crystal as relaxed in that, with a U of 7 eV on Cu.", "By direction, the solution came to 3.24 W/(m K) along a, 3.31 along b and 3.13 along c, and its principal values are 2.25, 2.67 and 4.06. The lowest lies 28° from the normal to b and c. The lowest isn't settled, since much of it is tunnelling between modes, which this method overestimates across weakly bound layers or chains. The middle principal value, 2.67, may be too high, since 99% of it is tunnelling between modes, which this method overestimates across weakly bound chains or molecules.", "The heat capacity is 2.61 MJ/(m³ K). In displacements as large as classical thermal motion's, the cubic forces are 17% of the harmonic ones. The strongest bonds set that figure, which says little of a loosely held atom. Over all the modes, most of which carry little heat, the phonons' widths are on average 60.0% of their frequencies, and would be 7.1% without four-phonon scattering. Four-phonon collisions make 80% of the scattering of those that carry the heat.", "Half of the heat is carried by phonons below 175 cm⁻¹, and nine tenths below 737, in a spectrum that reaches 3244 and whose widest gap runs from 1622 to 3038. Half is carried by free paths of over 0.17 nm, in modes that hold 1.7% of the heat capacity. Half is carried by phonons that are faster than 2.0 km/s, and half by those that live longer than 0.10 ps. These medians follow whichever modes still carry the heat, so more scattering can raise them.", "By frequency, in steps of 200 cm⁻¹ from zero, the shares of the heat are 50, 18, 15, 8, 0, 0 and 3%, with 5% above 1400. By branch, counted from the lowest at each wavevector, the first 6 carry 13, 13, 13, 4, 3 and 1%, and the other 93 together 54%.", "These are the 8 modes with the largest shares of the heat on this mesh of 175 wavevectors, each with its number of equivalent wavevectors, its frequency, speed and lifetime, and their joint share: branch 3 at q = (0, 1/5, 0), ×2, 52 cm⁻¹, 4.2 km/s, 0.09 ps, 3.8%; branch 1 at q = (1/7, 1/5, 1/5), ×2, 18 cm⁻¹, 2.5 km/s, 0.23 ps, 2.9%; branch 2 at q = (1/7, 1/5, 0), ×2, 27 cm⁻¹, 3.0 km/s, 0.12 ps, 2.4%; branch 2 at q = (0, 1/5, −1/5), ×2, 26 cm⁻¹, 3.1 km/s, 0.11 ps, 1.9%; branch 2 at q = (2/7, 1/5, 0), ×2, 40 cm⁻¹, 2.5 km/s, 0.17 ps, 1.7%; branch 1 at q = (0, 0, 1/5), ×2, 10 cm⁻¹, 1.9 km/s, 0.28 ps, 1.7%; branch 3 at q = (1/7, 0, 0), ×2, 30 cm⁻¹, 3.5 km/s, 0.06 ps, 1.6%; branch 3 at q = (0, 1/5, 2/5), ×2, 51 cm⁻¹, 3.0 km/s, 0.12 ps, 1.6%. The modes nearest Γ also stand for the longer waves that the mesh misses, so their shares, and those of the lowest frequencies, depend on the mesh. The four-phonon rates are sampled at random, so the lifetime and share of a mode that is scattered mostly that way can be far off.", "It would be 13% higher without four-phonon scattering, the same with one isotope of each element, and the same by relaxation times. Tunnelling between modes gives 100% of it, or 3.0 W/(m K), which is left out of the shares of the heat above. In grains of 100 nm, whose walls scatter every phonon, it is 2.99 W/(m K), or 100% as much. That includes 3.0 W/(m K) of tunnelling, which was calculated again with the walls' scattering added to the modes' widths. Of the heat in those grains, tunnelling aside, half is carried below 176 cm⁻¹ and nine tenths below 737, and the lowest three branches carry 38%. Tunnelling isn't calculated again for the mean values without four-phonon scattering and with one isotope of each element, but is held at 3.0 W/(m K).", "By the fitted force constants, the lowest optical mode at Γ is 59 cm⁻¹, with 62% of its kinetic energy on O (47% on O3 and 15% on O2), 16% on N and 14% on C; and the lowest mode of the waves that double the cell, at q = (0, 0, 1/2), is 18 cm⁻¹, with 32% of its kinetic energy on O (13% on O2 and 10% on O3), 25% on Cu, 21% on C and 19% on N. Under 40 cm⁻¹ the fit can be off by tens of cm⁻¹, and can hide a weak instability. A mode can be low because its atoms are heavy, so these shares needn't show which atom is held most loosely.", "At 600 K its phonons are strongly damped. Heat then also shifts their frequencies, which is left out, and can change the value by a third or more. The widths and the four-phonon share may be too high, and the conductivity too low, since the crystal has stiff bonds, with phonons up to 3244 cm⁻¹, and where such bonds swing, as in a molecular ion, this method can overstate four-phonon scattering. Hydrogen's zero-point motion is large, and its effect on the force constants is left out. In our test, r²SCAN gave LiH 1.5 times its measured conductivity, and NaH 3 times a pressed pellet's.", "In its harmonic spectrum, by frozen waves, a mode at Γ or on the zone's boundary is too soft, beside the calculation's noise, to be sure of its frequency or that it's real.", "The remaining notes are on the crystal's structure and ground state.", "Its volume ends 11% smaller than in the measured structure from which it began. The calculation leaves out thermal and zero-point expansion.", "The magnetic order is undecided, since the lowest states are too close to rank with confidence."]}, "run_times": {"this_property": ["Drawing of randomly displaced supercells: 7 s on 4 vCPUs (Intel Xeon).", "r²SCAN+rVV10 single point, 143 runs (spin-polarised): from 11 s (99 atoms, 6 k-points) to 86 s (165 atoms, 12 k-points) on 16 vCPUs, summing to 80 min.", "r²SCAN+rVV10 single point, 3 runs (6 k-points, spin-polarised): from 1.8 min (99 atoms) to 4.4 min (165 atoms) on 16 vCPUs (AMD EPYC), summing to 8.9 min.", "PBEsol+U single point, 2 runs (33 atoms, 32 k-points, spin-polarised): 10 to 16 s each on 16 vCPUs (AMD EPYC).", "PBEsol+U search for the lowest filling of the orbitals (33 atoms, 8 k-points, spin-polarised, light settings): 13 s on 4 vCPUs (AMD EPYC).", "PBEsol+U relaxation, 3 runs (33 atoms, spin-polarised): from 14 s (24 k-points, 2 steps) to 51 s (32 k-points, 17 steps) on 16 vCPUs (AMD EPYC), summing to 91 s.", "PBEsol+U single point with band energies, 3 runs (33 atoms, 120 k-points, spin-polarised): from 21 s (bands at 15 k-points) to 53 s (bands at 53 k-points) on 16 vCPUs, summing to 1.9 min.", "PBEsol+U DFPT permittivity and Born charges with their ground state (33 atoms, 48 k-points, further k-points of its own for the field's response, spin-polarised): 60 s on 16 vCPUs (AMD EPYC).", "phono3py and FourPhonon, phonon Boltzmann transport with three-phonon scattering and randomly sampled four-phonon processes, after a fit of force constants to given forces (33 atoms, 175 three-phonon q-points): 31 min on 32 vCPUs (AMD EPYC).", "Together these used 41 vCPU-hours."]}}